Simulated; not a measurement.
{"subject": "BAs with Zn on 1.56% of the B sites (5.7×10²⁰ cm⁻³)", "series": ["Dopants on 1.56% of the B sites of BAs (5.7×10²⁰ cm⁻³)", "Zn on B in BAs"], "host": {"name": "BAs", "space_group": "F-43m", "conventional_vectors_ang": {"a": [4.784, 0.0, 0.0], "b": [0.0, 4.784, 0.0], "c": [0.0, 0.0, 4.784]}, "about": "Its lattice was relaxed beforehand in our DFT code, with r²SCAN.", "conduction_edge_at": "0.80 of the way from Γ to X", "valence_edge_at": "Γ"}, "cell": {"about": "One neutral dopant in a periodic cell with the undoped lattice, so the dopants form an ordered array, all of them substitutional, with no pairs, clusters or compensating defects. It doesn't show whether so much can be dissolved, or how much of it would be active in a real sample. In particular, one neutral dopant can't form a negative DX centre by taking another's electron.", "formula": "B63As64Zn", "nearest_dopants_apart_ang": 13.5, "vectors_ang": [[0.0, 9.569, 9.569], [9.569, 0.0, 9.569], [9.569, 9.569, 0.0]]}, "structure": {"method": "r²SCAN in VASP 6.6.1 (our patched build), on a k-mesh of 3×3×3, through Γ, with our own optimiser. PBEsol first relaxed 6 starts with no symmetry in a cell of 64 atoms: the dopant on its site, with its neighbours moved out or in, with a bond broken in either of two ways, and shaken. r²SCAN then relaxed the lowest few there, each with the symmetry that it nearly had, and the best once more with no symmetry and a bond stretched. The lowest, and up to three others that might be lower at this concentration, were then relaxed in this cell. A form with less symmetry is taken only if it's lower by about 0.03 eV. In r²SCAN, a dopant whose valence differs from the replaced atom's began with a moment, and unless one is given lost it, or was lower without it. A hybrid's own relaxation, which wasn't run, might trap a carrier that this leaves free.", "site": "B site, beside 4 As", "point_group": "-43m", "keeps_the_site's_symmetry": true, "dopant's_move_ang": 0.0, "bonds_ang": ["As 2.262", "As 2.262", "As 2.262", "As 2.262"], "the_replaced_atom's_bonds_ang": ["As 2.072", "As 2.072", "As 2.072", "As 2.072"], "atoms_near_the_dopant_ang": ["Zn 0.000 0.000 0.000", "As 1.306 -1.306 -1.306", "As -1.306 -1.306 1.306", "As 1.306 1.306 1.306", "As -1.306 1.306 -1.306", "B 2.424 2.424 0.014", "B -2.424 -2.424 0.014", "B 2.424 0.014 2.424", "B -0.014 -2.424 2.424", "B -2.424 0.014 -2.424", "B -0.014 2.424 -2.424", "B 0.014 2.424 2.424", "B -2.424 -0.014 2.424", "B -2.424 2.424 -0.014", "B 0.014 -2.424 -2.424", "B 2.424 -0.014 -2.424", "B 2.424 -2.424 -0.014", "As -1.193 1.193 3.586", "As -1.193 3.586 1.193", "As -1.193 -3.586 -1.193", "As 3.586 1.193 -1.193", "As 3.586 -1.193 1.193", "As -1.193 -1.193 -3.586", "As 1.193 1.193 -3.586", "As 1.193 -1.193 3.586", "As 1.193 3.586 -1.193", "As -3.586 1.193 1.193", "As 1.193 -3.586 1.193", "As -3.586 -1.193 -1.193"]}, "lattice_strain": {"method": "r²SCAN in VASP 6.6.1 (our patched build): the doped cell's stress, less the undoped cell's and corrected for the plane waves' cutoff and the forces left on its atoms, over the host's stiffness. This is the strain that would free the cell, to first order, averaged over the dopant's orientations. It includes the free carriers' own effect. The bands below are at the undoped lattice, and the gap's further change is the undoped host's under this strain, in r²SCAN.", "known_error": "Against measured lattices, for 17 dopants in Si, Ge, diamond, GaAs, GaSb and two oxides, the median error in the strain over the dopants' density was 0.25 Å³, or 9%, with every sign right, which passed our check. In those oxides, Nb's in SrTiO₃ was 1% too large, and Sn's in In₂O₃ 37% too small. It has no layered host.", "mean_linear_strain_percent": 0.271, "linear_strain_over_the_dopants'_density_ang3": 4.75, "gap's_further_change_eV": 0.009}, "bands": {"method": "Each method is a self-consistent run in VASP 6.6.1 (our patched build) on the structure above, with a Gaussian smearing of 0.08 eV and no spin–orbit coupling. Our own script unfolds its orbitals by projecting them on the host's Bloch states. A doped cell's band edge is where most of the weight of the host's edge state has gone, so the dopant's own states may lie in the gap beyond it. Where the dopant splits degenerate states, an edge or valley is the mean of those that fold onto one k-point of the cell. Changes are from the same cell with no dopant, and an edge's own shift is against the mean potential at the cores of the host's atoms beyond the dopant's neighbours. A share on an atom is that of the weight within all the atoms' spheres. Carriers count as free where over half of their orbital (or 35%, if that gives a whole number of them) lies on the host's few states nearest the edge, or nearly all on its nearest dozen, and the edge itself holds some. Two filled orbitals that share one such state evenly count as one. The plane waves reach 430 eV, with the PAW files As_GW, B_GW and Zn_GW. The undoped host's Fermi surface for that many carriers comes from fine k-meshes of its primitive cell, in the same method, at 0 K, and gives the rigid bands' values. The unfolded band's shift and slope at 4 pairs of k-points then give the values with the dopant, and those with the same carriers in a uniform background in its place. Those points lie away from the array's Bragg planes, on HSE06's surface for the nearest of 0.5, 1, 2 or 3 carriers in the cell. An ordered array also slows an orbital just by mixing in the host's states that it folds nearby, as a random alloy wouldn't. So the slope is divided by that which the same mixture of up to 14 of the nearest would have in the rigid bands. The Fermi level and the edges keep the array's repulsion between those states, except among nearly level ones, whose mean is taken. The optical mass is ne²/ε₀ωp², with ωp unscreened, so a measured plasma edge lies lower by about √ε∞. It has no enhancement by phonons. None of these functionals has the carriers' dynamical screening, which narrows a real doped crystal's gap, and only the hybrid has part of their exchange.", "known_error": "The masses missed our check against measured plasma energies: for 10 pairs of host and dopant, HSE06's median error was 32%, and the meta-GGAs' 19 to 34%. In HSE06, Mo in In₂O₃ got no mass, and counts as a miss. P in Ge was within 1%, Sn in In₂O₃ about 10% too light, C in GaAs 45% too heavy, and Nb in SrTiO₃ 65% too light. Two labs' masses for Al in ZnO themselves differ by a factor of 1.8. The rise of the absorption edge, or of the Fermi level over the valence edge, missed our check: for 10 donors in oxides and GaN, HSE06's was always above the measured one, by a median of 0.24 eV, or 82%, and the meta-GGAs' by 0.23 to 0.29 eV. It had the right order in 39 of the 41 pairs of one lab's samples that differ by over 0.05 eV. The gap's narrowing by carriers missed our check: for Si in β-Ga₂O₃ and Zn in GaAs, HSE06 gave only about 12% of that inferred from measurements, and the meta-GGAs about 5%. In our tests on F in ZnO and Al in Si, a cutoff of 620 eV with finer grids moved the meta-GGAs' change of gap, Fermi level and mass by at most 1%. For Al in 54 atoms of Si, a finer k-mesh moved HSE06's by 3%, 1% and under 1%. The array's shape matters. For 147 dopants in two shapes of cell, scaled to one concentration, r²SCAN's change of gap differed by a median of 0.012 eV (28% of it), and for one in ten by over 0.04 eV, or more than its own size. Between two shapes of cell, for 120 donors and acceptors in r²SCAN, the dopant's effect on the Fermi level differed by a median of 0.006 eV (2% of its depth), and for one in ten by over 0.04 eV (9%). Its effect on the mass differed by under 4% of the mass for nine in ten.", "HSE06, a screened hybrid": {"k_mesh": "2×2×2, through Γ", "spin": "It was run without spin.", "outcome": "Each dopant gives 1 free hole to the host's valence band, or 5.7×10²⁰ cm⁻³.", "undoped_gap_eV": 1.826, "gap_change_eV": -0.163, "conduction_edge": {"shift_eV": 0.035, "weight_kept_percent": 98, "on_the_dopant_percent": 0.7}, "valence_edge": {"shift_eV": 0.197, "weight_kept_percent": 83, "on_the_dopant_percent": 4.4, "split_between": [{"shift_eV": -0.596, "weight_percent": 16}, {"shift_eV": 0.197, "weight_percent": 83}]}, "free_holes": {"with_the_dopant": {"fermi_level_below_the_valence_edge_eV": 0.231, "fermi_level_below_the_conduction_edge_eV": 1.894, "optical_mass_in_electron_masses": 0.362, "unscreened_plasma_energy_eV": 1.47}, "undoped_in_a_uniform_background": {"gap_change_eV": -0.012, "fermi_level_below_the_valence_edge_eV": 0.253, "optical_mass_in_electron_masses": 0.325, "unscreened_plasma_energy_eV": 1.55}, "undoped_with_rigid_bands": {"fermi_level_below_the_valence_edge_eV": 0.248, "optical_mass_in_electron_masses": 0.328, "unscreened_plasma_energy_eV": 1.55, "states_at_the_fermi_level_per_eV_cm3": 3.6e+21}}, "band_at_the_fermi_surface": {"slope_over_the_undoped_band's": 0.9, "at_each_pair_of_k_points": [0.95, 0.9, 0.9, 0.9], "with_only_the_seven_nearest_put_down_to_the_array": 0.92, "with_the_array's_own_slowing": 0.81, "weight_kept_percent": 73, "on_the_dopant_percent": 5.5, "mostly_in_its_shell": "p", "on_the_replaced_atom_when_undoped_percent": 0.7}}, "r²SCAN, a meta-GGA": {"k_mesh": "6×6×6, through Γ", "spin": "It was run without spin.", "outcome": "Each dopant gives 1 free hole to the host's valence band, or 5.7×10²⁰ cm⁻³.", "undoped_gap_eV": 1.368, "gap_change_eV": -0.132, "conduction_edge": {"shift_eV": 0.036, "weight_kept_percent": 98, "on_the_dopant_percent": 0.6}, "valence_edge": {"shift_eV": 0.168, "weight_kept_percent": 83, "on_the_dopant_percent": 4.6, "split_between": [{"shift_eV": -0.603, "weight_percent": 15}, {"shift_eV": 0.168, "weight_percent": 83}]}, "free_holes": {"with_the_dopant": {"fermi_level_below_the_valence_edge_eV": 0.231, "fermi_level_below_the_conduction_edge_eV": 1.467, "optical_mass_in_electron_masses": 0.356, "unscreened_plasma_energy_eV": 1.49}, "undoped_in_a_uniform_background": {"gap_change_eV": 0.009, "fermi_level_below_the_valence_edge_eV": 0.252, "optical_mass_in_electron_masses": 0.321, "unscreened_plasma_energy_eV": 1.57}, "undoped_with_rigid_bands": {"fermi_level_below_the_valence_edge_eV": 0.252, "optical_mass_in_electron_masses": 0.321, "unscreened_plasma_energy_eV": 1.57, "states_at_the_fermi_level_per_eV_cm3": 3.5e+21}, "rigid_bands'_change_with_spin_orbit_coupling": {"fermi_level's_depth_eV": 0.062, "optical_mass_percent": 15}}, "band_at_the_fermi_surface": {"slope_over_the_undoped_band's": 0.9, "at_each_pair_of_k_points": [0.94, 0.89, 0.9, 0.9], "with_only_the_seven_nearest_put_down_to_the_array": 0.91, "with_the_array's_own_slowing": 0.81, "weight_kept_percent": 74, "on_the_dopant_percent": 5.7, "mostly_in_its_shell": "p", "on_the_replaced_atom_when_undoped_percent": 0.7}}, "TASK, a meta-GGA made for band gaps": {"k_mesh": "6×6×6, through Γ", "spin": "It was run without spin.", "outcome": "Each dopant gives 1 free hole to the host's valence band, or 5.7×10²⁰ cm⁻³.", "undoped_gap_eV": 1.579, "gap_change_eV": -0.126, "conduction_edge": {"shift_eV": 0.039, "weight_kept_percent": 98, "on_the_dopant_percent": 0.6}, "valence_edge": {"shift_eV": 0.165, "weight_kept_percent": 86, "on_the_dopant_percent": 4.1, "split_between": [{"shift_eV": -0.717, "weight_percent": 12}, {"shift_eV": 0.165, "weight_percent": 86}]}, "free_holes": {"with_the_dopant": {"fermi_level_below_the_valence_edge_eV": 0.264, "fermi_level_below_the_conduction_edge_eV": 1.717, "optical_mass_in_electron_masses": 0.312, "unscreened_plasma_energy_eV": 1.59}, "undoped_in_a_uniform_background": {"gap_change_eV": 0.01, "fermi_level_below_the_valence_edge_eV": 0.285, "optical_mass_in_electron_masses": 0.286, "unscreened_plasma_energy_eV": 1.66}, "undoped_with_rigid_bands": {"fermi_level_below_the_valence_edge_eV": 0.285, "optical_mass_in_electron_masses": 0.286, "unscreened_plasma_energy_eV": 1.66, "states_at_the_fermi_level_per_eV_cm3": 3.1e+21}}, "band_at_the_fermi_surface": {"slope_over_the_undoped_band's": 0.92, "at_each_pair_of_k_points": [0.94, 0.91, 0.91, 0.91], "with_only_the_seven_nearest_put_down_to_the_array": 0.92, "with_the_array's_own_slowing": 0.84, "weight_kept_percent": 78, "on_the_dopant_percent": 5.1, "mostly_in_its_shell": "p", "on_the_replaced_atom_when_undoped_percent": 0.7}}, "LAK, a meta-GGA made for gaps and bonding": {"k_mesh": "6×6×6, through Γ", "spin": "It was run without spin.", "outcome": "Each dopant gives 1 free hole to the host's valence band, or 5.7×10²⁰ cm⁻³.", "undoped_gap_eV": 1.719, "gap_change_eV": -0.155, "conduction_edge": {"shift_eV": 0.036, "weight_kept_percent": 98, "on_the_dopant_percent": 0.6}, "valence_edge": {"shift_eV": 0.191, "weight_kept_percent": 80, "on_the_dopant_percent": 5.5, "split_between": [{"shift_eV": -0.564, "weight_percent": 18}, {"shift_eV": 0.191, "weight_percent": 80}]}, "free_holes": {"with_the_dopant": {"fermi_level_below_the_valence_edge_eV": 0.222, "fermi_level_below_the_conduction_edge_eV": 1.786, "optical_mass_in_electron_masses": 0.378, "unscreened_plasma_energy_eV": 1.44}, "undoped_in_a_uniform_background": {"gap_change_eV": 0.009, "fermi_level_below_the_valence_edge_eV": 0.249, "optical_mass_in_electron_masses": 0.332, "unscreened_plasma_energy_eV": 1.54}, "undoped_with_rigid_bands": {"fermi_level_below_the_valence_edge_eV": 0.249, "optical_mass_in_electron_masses": 0.331, "unscreened_plasma_energy_eV": 1.54, "states_at_the_fermi_level_per_eV_cm3": 3.6e+21}}, "band_at_the_fermi_surface": {"slope_over_the_undoped_band's": 0.88, "at_each_pair_of_k_points": [0.91, 0.87, 0.87, 0.87], "with_only_the_seven_nearest_put_down_to_the_array": 0.89, "with_the_array's_own_slowing": 0.77, "weight_kept_percent": 70, "on_the_dopant_percent": 6.9, "mostly_in_its_shell": "p", "on_the_replaced_atom_when_undoped_percent": 0.7}, "notes": ["The mass with the dopant is rough, and may change much with the cell, since the band keeps only 70% of its weight at the sampled k-points."]}, "agreement": "The methods agree on the number of free carriers. At the undoped lattice the gap narrows in HSE06, r²SCAN, TASK and LAK. Against the rigid bands', the optical mass rises in HSE06, r²SCAN, TASK and LAK."}, "run_times": ["PBEsol relaxation of a doped cell in VASP, 6 runs (64 atoms): 122 to 377 s each on 8 vCPUs (AMD EPYC, Intel Xeon).", "r²SCAN relaxation of a doped cell in VASP (64 atoms): 216 s on 16 vCPUs (Intel Xeon).", "r²SCAN relaxation of a doped cell in VASP, 2 runs (64 to 128 atoms): 812 to 884 s each on 32 vCPUs (AMD EPYC, Intel Xeon).", "r²SCAN bands of the doped cell in VASP (128 atoms): 1,848 s on 32 vCPUs (Intel Xeon).", "r²SCAN stress of the doped cell in VASP (128 atoms): 3,193 s on 32 vCPUs (AMD EPYC).", "r²SCAN stress of the undoped cell in VASP (128 atoms): 2,376 s on 32 vCPUs (Intel Xeon).", "r²SCAN bands of the undoped cell in VASP (128 atoms): 1,924 s on 32 vCPUs (Intel Xeon).", "r²SCAN bands of the undoped cell with carriers in a uniform background in VASP (128 atoms): 1,593 s on 32 vCPUs (Intel Xeon).", "TASK bands of the doped cell in VASP (128 atoms): 3,063 s on 32 vCPUs (AMD EPYC).", "TASK bands of the undoped cell in VASP (128 atoms): 1,691 s on 32 vCPUs (AMD EPYC).", "TASK bands of the undoped cell with carriers in a uniform background in VASP (128 atoms): 1,454 s on 32 vCPUs (AMD EPYC).", "LAK bands of the doped cell in VASP (128 atoms): 2,413 s on 32 vCPUs (AMD EPYC).", "LAK bands of the undoped cell in VASP (128 atoms): 1,614 s on 32 vCPUs (AMD EPYC).", "LAK bands of the undoped cell with carriers in a uniform background in VASP (128 atoms): 1,329 s on 32 vCPUs (Intel Xeon).", "HSE06 bands of the doped cell in VASP (128 atoms): 14,477 s on 32 vCPUs (AMD EPYC).", "HSE06 bands of the undoped cell in VASP (128 atoms): 9,877 s on 32 vCPUs (Intel Xeon).", "HSE06 bands of the undoped cell with carriers in a uniform background in VASP (128 atoms): 13,278 s on 32 vCPUs (AMD EPYC)."]}